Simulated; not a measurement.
{"formula": "NdUH2Br4", "space_group": "P-6m2", "property": "magnetic ground state among collinear orders", "method": {"name": "r²SCAN+rVV10", "program": "our DFT code", "known_error": "On compounds of Ce, Yb and the actinides in our tests, it told rightly whether a magnet has a net moment or is an antiferromagnet in 29 of 41, and gave moments to 30 of 43 that have no magnetic order. Its competing phases and elements may have used any of our builds. Put on one zero, their energies agreed within 0.13 meV per atom in nine of ten, but about one magnetic run in fifty ended in another state."}, "notes": ["The moments are spins alone, and a site's is that within a sphere whose radius is about 0.4 of its atom's shortest bond.", "The values with spin–orbit coupling rest on a further run, with no atom moved and the spins started along c. All the others leave it out. That run, and the one without it on the same k-points, are VASP's in r²SCAN, since our DFT code can't add it with our PAW files that hold 4f electrons in the core. VASP's hold them there too. A small change in an actinide's spin doesn't show that the coupling matters little.", "Nd is calculated as trivalent, with its 4f electrons held in the core, so their moment and levels are left out. Its PAW file is pslibrary's, regenerated with an added f projector that was set by agreement with VASP.", "A partly filled 5f shell has several states in r²SCAN, and a calculation can end in one that is up to 0.1 eV per atom above the lowest, with another gap and another ranking of the magnetic orders.", "The moments on uranium are the spins alone, without the orbital moment, which opposes the spin and is usually as large or larger. The real moments on uranium, and their order, may be quite different, or they may vanish.", "The fillings of the 5f orbitals in these states weren't compared, so some of the difference between them may not be a coupling of the spins.", "r²SCAN puts the filled 5f levels of uranium too high and the empty ones too low, so the real gap may be much wider than r²SCAN's, as it was by 1.5 to 2 eV in our tests of three dioxides. Spin–orbit coupling, which is left out, splits the 5f bands of uranium, and may change the band gap markedly."], "caution": "Some of these results are doubtful; see the notes after them.", "structure": {"cell": {"a": 3.974, "c": 14.024}, "sites": [["Nd", "1a", 0, 0, 0], ["U", "1b", 0, 0, 0.5], ["H", "1c", "1/3", "2/3", 0], ["H", "1f", "2/3", "1/3", 0.5], ["Br", "2h", "1/3", "2/3", 0.3601], ["Br", "2i", "2/3", "1/3", 0.1389]], "relaxed_in": "r²SCAN+rVV10", "starting_structure": "a calculated one from the Open Quantum Materials Database"}, "values": {"magnetic_order_without_4f_moments": "antiferromagnetic", "kind_of_order_is_decided_in_this_method": true, "net_moment_without_4f_moments_μB_per_formula_unit": 0.0, "site_moments_without_4f_moments_μB": {"U": [2.31, -2.31]}, "list_of_orders": [{"order": "the ground state's order (spins opposed in 2/3 of the U–U pairs at 3.98 Å, 1/3 at 6.89 Å and all at 14.03 Å)", "energy_meV_per_magnetic_atom": -29}, {"order": "spins opposed in 2/3 of the U–U pairs at 3.98 Å, 2/3 at 6.89 Å and none at 14.03 Å", "energy_meV_per_magnetic_atom": -27}, {"order": "spins opposed in 2/3 of the U–U pairs at 3.98 Å, 2/3 at 6.89 Å and all at 14.03 Å", "energy_meV_per_magnetic_atom": -27}, {"order": "spins opposed in none of the U–U pairs at 3.98 Å, none at 6.89 Å and all at 14.03 Å", "energy_meV_per_magnetic_atom": 0.0}, {"order": "parallel spins", "energy_meV_per_magnetic_atom": 0}]}, "ground_state": {"method": "r²SCAN+rVV10", "program": "our DFT code", "energy_above_hull_meV_per_atom": 0}, "notes_on_the_results": {"notes": ["By their coarse meshes of k-points, the list's energies can be several meV off.", "Spins are opposed in 2/3 of the U–U pairs at 3.97 Å.", "This is the lowest state found from six collinear starts. The list's distances and energies, per U, are from rougher runs with fewer k-points, on the structure relaxed from parallel spins. With the two compared states relaxed and with the full k-points, this state lies 29 meV per U below parallel spins. The list leaves out the state without moments, which lies at +1672.", "A further run in VASP shows that spin–orbit coupling may open, close or invert a gap in the ground state."]}}